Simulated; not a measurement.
{"formula": "CsTl2NpBr8", "space_group": "P2/m", "property": "Bader charges", "method": {"name": "r²SCAN+U (U = 1 eV on Np), with Bader's analysis of the density", "program": "our DFT code", "known_error": "In our tests on over 100 crystals, our DFT code's and VASP's mean charges of an element differed by 0.01 e in the median, and by about 0.3 e at most, in perchlorates, where our DFT code's match a calculation with all the electrons."}, "notes": ["Sites are numbered by element in the order of the structure's list, and are given only where an element's atoms differ by 0.05 e or more.", "A Bader charge is not an oxidation state: in a salt it's usually smaller, and in an alloy it also counts how the atoms share the space.", "Our own script averages the atoms' charges, and gives any maximum of the density on a bond between two like atoms of a non-metal or metalloid to those atoms.", "Electrons between the atoms, as in an electride, count as an atom's unless the density has a maximum there.", "The values leave out spin–orbit coupling.", "The remaining notes are on the crystal's structure and ground state.", "The ground state's moments on neptunium are the spins alone, without the orbital moments that spin–orbit coupling brings. The real moments on neptunium, and their order, may be quite different, or they may vanish.", "r²SCAN+U can choose the wrong magnetic order, or give one to a crystal that really has none."], "caution": "The crystal's structure or ground state is in some doubt; see the notes after the results.", "values": {"mean_charges_e": {"Cs": 0.86, "Tl": 0.8, "Np": 2.18, "Br": -0.58}, "charges_of_unlike_sites_e": {"Br1": -0.53, "Br2": -0.57, "Br3": -0.61}, "mean_basin_volumes_Å3": {"Cs": 39.5, "Tl": 32.0, "Np": 19.7, "Br": 42.0}}, "structure": {"cell": {"a": 7.021, "b": 9.893, "c": 7.151, "beta": 91.96}, "sites": [["Cs", "1a", 0, 0, 0], ["Tl", "2l", 0.5, 0.242, 0.5], ["Np", "1b", 0, 0.5, 0], ["Br", "2m", 0.4379, 0, 0.2544], ["Br", "2n", 0.3316, 0.5, 0.2266], ["Br", "4o", 0.1419, 0.3025, 0.7678]], "relaxed_in": "r²SCAN+U (U = 1 eV on Np)", "starting_structure": "a calculated one from the Alexandria database"}, "ground_state": {"method": "r²SCAN+U", "program": "our DFT code", "energy_above_hull_meV_per_atom": 126, "magnetic_order": "ferromagnetic", "kind_of_order_is_decided_in_this_method": false}, "notes_on_the_results": {"notes": ["The basins leave out 7% of the cell, where the density is under 0.001 electrons per bohr³.", "The remaining notes are on the crystal's structure and ground state.", "The magnetic order is undecided, since the lowest states are too close to rank with confidence.", "The magnetic order is in doubt, since the runs that ranked the orders may have filled the orbitals differently.", "The crystal comes out as a metal with its U, which suits insulators: a U favours moments, and an order of charges or orbitals that would open a gap can be missed.", "Spin–orbit coupling takes the ground state's density of states at the Fermi level from 0.17 to 0.23 per eV per atom."]}, "run_times": {"this_property": ["Our DFT code, r²SCAN+U single point with Bader charges (12 atoms, 200 k-points, spin-polarised): 66 s on 16 vCPUs (AMD EPYC)."]}}